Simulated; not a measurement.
{"formula": "Mn2NiAuN", "space_group": "P4/mmm", "property": "altermagnetism and spin splitting", "method": {"name": "r²SCAN", "program": "dft", "known_error": "Its classing of a given order agreed with a second analysis for all 137 antiferromagnets in our tests, so it is as sure as the calculated order and structure."}, "notes": ["The values leave out spin–orbit coupling.", "The remaining notes are on the crystal's structure and ground state.", "r²SCAN can give a metal moments that are too large, or that the real one lacks, and can choose the wrong order.", "r²SCAN's large moments on Mn made several metals' volumes over 5% too large in our tests."], "structure": {"cell": {"a": 4.02, "c": 3.826}, "sites": [["Mn", "2e", 0, 0.5, 0.5], ["Ni", "1a", 0, 0, 0], ["Au", "1c", 0.5, 0.5, 0], ["N", "1b", 0, 0, 0.5]], "relaxed_in": "r²SCAN", "starting_structure": "a calculated one from the Open Quantum Materials Database"}, "values": {"is_altermagnet": false, "largest_spin_moment_within_a_sphere_μB": 3.34, "best_other_order_less_best_altermagnet_meV_per_magnetic_atom": -101}, "ground_state": {"method": "r²SCAN", "program": "dft", "energy_above_hull_meV_per_atom": 0, "magnetic_order": "antiferromagnetic"}, "notes_on_the_results": {"notes": ["In the calculated order, spins are opposed in all of the Mn–Mn pairs at 2.84 Å and in all at 3.83 Å. The real crystal's pattern can be another.", "It isn't an altermagnet, since a translation takes one spin's atoms to the other's, which makes the two spins' bands the same at every k-point. Of the orders that were searched, the best altermagnet lies 101 meV per Mn higher. That compares the best order of each sort on the structure and k-points of the search's rougher runs, and so leaves out what each gains by relaxing."]}}